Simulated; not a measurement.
{"formula": "K2CuP2O7", "space_group": "Pnma", "property": "effective masses", "method": {"name": "r²SCAN without spin–orbit coupling or phonons, as the bare bands' conductivity masses, averaged over each edge's carriers at 300 K", "program": "The DFT code and BoltzTraP2 26.3.1"}, "notes": ["A carrier's mass is the harmonic mean over directions.", "The distance to the next band is the least at one k-point, among the states within 0.1 eV of the edge.", "The masses are averaged over magnetic domains.", "The moments are held in their order, which a real crystal may have lost at 300 K. Another order, even of nearly the same energy, can halve or double a heavy mass.", "Values are capped at 50 mₑ. A heavier mass is only rough, and the interpolation's noise can make it far too light.", "The remaining notes are on the crystal's structure and ground state.", "r²SCAN can choose the wrong magnetic order, or give one to a crystal that really has none."], "caution": "Some of these results are doubtful; see the notes after them.", "values": {"electron_mass_mₑ": 14, "electron_masses_by_direction_mₑ": {"along b": 4.7, "along c": "over 50", "along a": "over 50"}, "electron_density_of_states_mass_mₑ": 18, "effective_density_of_conduction_states_at_300_K_per_cm3": 1.9e+21, "distance_to_the_next_conduction_band_of_its_spin_eV": 0.0, "hole_mass_mₑ": 39, "hole_masses_by_direction_mₑ": {"along b": 15, "along c": "over 50", "along a": "over 50"}, "hole_density_of_states_mass_mₑ": 15, "effective_density_of_valence_states_at_300_K_per_cm3": 1.4e+21, "distance_to_the_next_valence_band_of_its_spin_eV": 0.0}, "structure": {"cell": {"a": 14.209, "b": 5.262, "c": 9.557}, "sites": [["K", "4c", 0.0919, 0.25, 0.1282], ["K", "4c", 0.2908, 0.25, 0.8621], ["Cu", "4c", 0.3353, 0.25, 0.2331], ["P", "4c", 0.0503, 0.25, 0.7702], ["P", "4c", 0.1858, 0.25, 0.5548], ["O", "4c", 0.0765, 0.25, 0.6042], ["O", "4c", 0.1875, 0.25, 0.398], ["O", "4c", 0.4458, 0.25, 0.7179], ["O", "8d", 0.0966, 0.0117, 0.8337], ["O", "8d", 0.2288, 0.0082, 0.619]], "relaxed_in": "r²SCAN", "starting_structure": "a calculated one from the Materials Project"}, "ground_state": {"method": "r²SCAN", "program": "dft", "energy_above_hull_meV_per_atom": 0, "magnetic_order": "antiferromagnetic"}, "notes_on_the_results": {"notes": ["Electrons: 4.68 mₑ along b, 350 along c and 7500 along a, with a harmonic mean of 13.8. Their density-of-states mass, with all bands and valleys, is 17.8 mₑ. Two bands of one spin meet at the edge, to within 5 meV.", "Holes: 15.3 mₑ along b, 130 along c and 340 along a, with a harmonic mean of 39.5. Their density-of-states mass, with all bands and valleys, is 14.9 mₑ. At the edge's own wavevector, the next band of its spin lies 0.02 eV lower. Among the states within 0.1 eV of the edge, that vertical distance falls to zero.", "HSE06 puts a band edge in another valley, so the masses may differ from these.", "The gap of these bands, 2.04 eV, is well under HSE06's, 4.29, but HSE06 can overstate the gaps of such compounds, so either may be the nearer.", "The magnetic cell is twice as large as the crystal's primitive cell. That folds the bands, so the next band can be the same one, brought from another wavevector.", "The remaining notes are on the crystal's structure and ground state.", "Without a U, the gap in r²SCAN of a compound with moments on an open d shell can be several times too narrow."], "on_the_method": {"known_error": "We have no test on magnets or on bands as narrow as its electrons' and holes', whose masses depend strongly on the functional, and whose real carriers often hop as small polarons."}}, "run_times": {"this_property": ["r²SCAN single point with band energies, 10 runs (96 atoms, 36 k-points, spin-polarised): from 1.8 min (bands at 20 k-points) to 12 min (bands at 108 k-points) on 16 vCPUs, summing to 63 min.", "BoltzTraP2, band interpolation and Boltzmann transport (96 atoms, 48 bands, 141 irreducible k-points): 3 s on 4 vCPUs (AMD EPYC).", "Together these used 17 vCPU-hours."]}}